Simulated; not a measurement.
{"material": "amorphous SiO₂/largely crystalline HfO₂ with an oxide layer of 50% B and 50% P", "family": "dipole layers between amorphous silica and largely crystalline hafnia", "design": {"dopant": "P", "codopant": "B", "share": 50}, "added_cations_1e14_per_cm2": {"B": 3.63, "P": 3.63}, "method": "Learned potentials made this structure. NEP89 quenched the two films, and PET-MAD relaxed them, and then, with every mass set to 25 u, melted the middle of the stack at 5000 K, held it at 3200 K for 4.5 ps, cooled it to 1400 K in 9 ps and then to 100 K, and relaxed it. r²SCAN at 500 eV (PAW, Γ point, dipole correction) then relaxed it for up to 12 steps, towards 0.12 eV/Å. Atoms tagged 0 stayed where the potentials put them, and those tagged 2 moved as one body. The undoped stacks' and crystalline oxides' values were calculated beforehand in the DFT code, with the same PAW files. A threshold shift is the vacuum step of a blank, which is the same stack with a layer of HfO₂, less this stack's. In trials with P alone, no chain of bonds joined the silica to the hafnia in 3 of 16 cells. The shift of such a cell is that of two separate faces with the oxide between them, and not of a bonded gate stack.", "check_against_measurements": "This method missed its check: for six elements, differences between mean shifts were 0.32 V off, where 0.25 was allowed and predicting no change gives 0.44. That supports a large change's direction, and not its size. The other quantities are unchecked. No measured shift was compared for B. No measured shift was compared for P.", "limits": "There is no silicon channel, gate metal or fixed charge, and the layer was put at the interface by hand. The potentials have no explicit long-range electrostatics. PET-MAD's energies favour large dipoles more than r²SCAN's do, so it probably exaggerates differences between layers. The slab's free faces can set its gap. The melt's height is fixed by an assumed volume for each oxide, which the added thickness mostly repeats.", "note": "This is one small glass. Its step scatters from glass to glass by 0.6 to 1.2 V, depending on the layer, so only the mean of many is a prediction. A state's shares are as the DFT code divides it among the atoms, and another division would give other shares.", "zero_of_the_shifts": "The blank only adds HfO₂ to HfO₂, which should shift nothing, yet its vacuum step lies 0.26 ± 0.05 V from that of the stack with no layer, for an unknown cause. So the zero of these shifts is unsure by about that much, and those from the blank were mostly more negative than the measured ones.", "threshold_shift_of_all_cells_V": {"mean": -0.343, "standard_error": 0.113, "cells": 126, "mean_from_the_stack_with_no_layer": -0.078}, "r2SCAN": {"vacuum_step_hafnia_less_silica_eV": 0.533, "slab_gap_eV": 3.691, "highest_filled_state_shares": {"Si": 0.0, "O": 0.95, "Hf": 0.05, "B": 0.0, "P": 0.0}, "lowest_empty_state_shares": {"Si": 0.29, "O": 0.71, "Hf": 0.0, "B": 0.0, "P": 0.0}, "threshold_shift_V": -1.385, "largest_force_left_eV_per_angstrom": 0.106, "dopants": {"B": {"effective_coordination_number": 2.94, "oxygen_bond_angstrom": 1.367, "share_of_its_oxygens_on_Si": 0.1, "share_of_its_oxygens_on_Hf": 0.4}, "P": {"effective_coordination_number": 3.89, "oxygen_bond_angstrom": 1.536, "share_of_its_oxygens_on_Si": 0.2, "share_of_its_oxygens_on_Hf": 0.47}}, "Si_O_Si_bridges": 46, "oxygens_on_one_Si": 4, "O_O_bonds": 0}, "structure_from_the_learned_potentials": {"cell_angstrom": [10.5, 10.5, 30.0], "elements": "Si O Si O O O O O O Si O O O O Si Si O Si O Si O O O O Si O Si Si O O Si O O Si Si Si O O O Si O Si O O O Si Si Si Si O O O O O O O O O O O Si Si O O Si O O Si O O O O O O O Hf Hf O O Hf O O O Hf O O Hf O Hf O O Hf O Hf O O Hf Hf O O Hf O O Hf O O O O Hf Hf Hf O O O O O Hf O Hf O O O O O O O O Hf Hf O O O Hf Hf Hf O O O O O O Hf Hf O O O B O O P O P B O O O B B O P O O O O O O O P", "tags": "000101000011010100011110011110011111011001010010000110010001110111100011112121111121212121212111112212112121222211122122222112111221221212221222111111111111111111111111", "positions_angstrom": [[9.522, 5.212, 6.676], [1.116, 10.161, 7.886], [8.882, 2.516, 6.669], [1.415, 9.688, 12.007], [2.77, 6.05, 5.843], [8.158, 2.883, 12.807], [8.828, 3.955, 5.892], [6.67, 3.954, 9.242], [2.35, 8.626, 5.961], [1.227, 9.735, 6.297], [0.358, 7.337, 12.702], [8.841, 5.577, 12.705], [7.623, 1.512, 6.402], [4.574, 8.308, 10.304], [9.323, 7.994, 6.615], [3.279, 4.451, 9.426], [2.025, 3.406, 5.581], [4.542, 7.228, 9.126], [2.175, 1.933, 7.632], [2.563, 0.232, 11.562], [8.572, 1.203, 10.8], [0.64, 1.914, 9.664], [0.581, 1.981, 14.194], [5.944, 7.46, 8.308], [6.15, 8.318, 6.928], [3.984, 10.166, 12.049], [9.304, 7.054, 12.254], [10.215, 8.006, 9.684], [2.664, 0.411, 9.951], [8.635, 5.38, 8.043], [1.447, 2.0, 6.174], [7.332, 9.404, 10.712], [6.189, 2.142, 11.176], [7.175, 9.224, 12.329], [8.488, 4.285, 13.585], [0.445, 3.375, 10.381], [1.71, 0.561, 5.453], [4.214, 3.163, 9.794], [5.774, 8.458, 12.654], [3.375, 7.465, 6.412], [9.518, 6.581, 5.833], [7.524, 1.642, 11.973], [7.717, 8.217, 6.508], [4.168, 5.775, 9.798], [3.365, 7.484, 8.037], [2.111, 4.739, 6.557], [1.528, 8.061, 11.844], [8.258, 4.146, 9.019], [6.875, 0.624, 7.568], [3.033, 4.495, 7.852], [9.944, 7.774, 8.121], [7.245, 0.289, 12.878], [9.292, 1.991, 15.928], [5.924, 9.937, 7.02], [8.842, 2.826, 8.267], [9.888, 9.56, 10.039], [4.935, 7.755, 5.956], [0.576, 4.932, 7.055], [10.242, 9.147, 5.927], [1.226, 7.735, 10.256], [8.469, 10.306, 9.971], [5.748, 2.664, 9.699], [5.98, 1.523, 8.56], [9.238, 7.091, 10.622], [4.364, 8.596, 11.871], [9.475, 4.099, 10.198], [8.361, 8.244, 12.859], [1.67, 0.915, 8.784], [10.326, 1.927, 6.297], [8.086, 10.448, 8.413], [1.791, 4.284, 10.101], [3.056, 7.697, 12.304], [6.583, 6.544, 19.123], [9.884, 3.926, 19.218], [1.387, 4.631, 24.542], [3.566, 4.096, 15.923], [8.392, 6.076, 23.012], [0.952, 3.302, 16.359], [7.085, 9.508, 18.445], [10.149, 7.718, 20.442], [5.381, 1.887, 18.461], [1.428, 1.007, 20.842], [6.635, 2.241, 22.536], [8.457, 5.481, 19.015], [1.38, 2.188, 24.479], [10.22, 8.846, 18.515], [3.136, 3.484, 24.118], [1.435, 8.83, 20.419], [6.637, 3.49, 24.122], [1.432, 6.266, 20.946], [4.89, 9.882, 24.539], [1.309, 4.962, 19.44], [10.134, 7.483, 22.521], [3.212, 7.645, 20.436], [8.302, 1.516, 20.786], [3.102, 4.049, 19.059], [10.165, 2.267, 20.351], [3.196, 2.512, 20.489], [6.64, 10.21, 22.725], [8.393, 9.888, 24.536], [6.416, 2.214, 20.36], [3.14, 4.954, 22.727], [8.496, 8.766, 20.651], [1.292, 10.364, 19.102], [10.137, 10.21, 22.715], [10.374, 1.114, 18.765], [3.135, 2.233, 22.531], [2.64, 6.725, 18.636], [4.89, 0.825, 23.016], [10.14, 8.737, 24.105], [1.388, 0.822, 23.004], [10.129, 2.237, 22.525], [2.412, 5.709, 15.822], [4.949, 3.581, 20.709], [3.735, 8.368, 16.133], [8.388, 2.195, 24.488], [4.89, 6.073, 23.015], [4.545, 6.174, 20.785], [3.141, 8.736, 24.109], [6.65, 7.489, 22.53], [3.144, 7.482, 22.526], [3.142, 10.206, 22.718], [4.884, 4.634, 24.547], [3.036, 1.14, 18.828], [4.725, 8.832, 20.118], [1.39, 7.44, 24.474], [4.851, 1.086, 20.94], [5.141, 4.976, 19.19], [2.138, 7.311, 16.797], [8.4, 7.445, 24.487], [6.639, 4.961, 22.733], [4.494, 10.428, 17.13], [8.388, 0.829, 23.01], [1.389, 6.068, 23.008], [6.665, 8.325, 20.013], [4.883, 2.191, 24.492], [7.022, 3.966, 19.261], [4.895, 7.441, 24.485], [8.389, 4.639, 24.543], [10.139, 4.955, 22.722], [5.082, 3.749, 14.713], [6.645, 8.738, 24.114], [10.135, 3.485, 24.114], [1.391, 9.882, 24.529], [8.569, 7.075, 17.51], [8.674, 6.125, 20.83], [6.382, 3.677, 14.991], [6.936, 2.608, 15.684], [7.548, 0.879, 17.08], [4.178, 1.326, 17.756], [2.33, 1.607, 12.397], [1.531, 2.709, 13.124], [3.54, 9.445, 16.901], [8.72, 9.4, 16.646], [9.788, 4.057, 14.585], [2.401, 3.672, 13.817], [7.909, 1.844, 16.216], [7.763, 10.08, 17.447], [10.407, 6.34, 18.901], [9.548, 8.208, 17.248], [2.309, 9.484, 17.534], [4.79, 4.862, 17.226], [0.192, 7.829, 16.301], [0.526, 3.232, 12.053], [3.606, 2.176, 16.649], [1.363, 3.484, 20.788], [7.229, 4.649, 14.498], [10.431, 2.884, 15.387]]}, "structure_after_r2SCAN": {"cell_angstrom": [10.5, 10.5, 30.0], "elements": "Si O Si O O O O O O Si O O O O Si Si O Si O Si O O O O Si O Si Si O O Si O O Si Si Si O O O Si O Si O O O Si Si Si Si O O O O O O O O O O O Si Si O O Si O O Si O O O O O O O Hf Hf O O Hf O O O Hf O O Hf O Hf O O Hf O Hf O O Hf Hf O O Hf O O Hf O O O O Hf Hf Hf O O O O O Hf O Hf O O O O O O O O Hf Hf O O O Hf Hf Hf O O O O O O Hf Hf O O O B O O P O P B O O O B B O P O O O O O O O P", "tags": "000101000011010100011110011110011111011001010010000110010001110111100011112121111121212121212111112212112121222211122122222112111221221212221222111111111111111111111111", "positions_angstrom": [[9.522, 5.212, 6.676], [1.116, 10.161, 7.886], [8.882, 2.516, 6.669], [1.37, 9.597, 11.999], [2.77, 6.05, 5.843], [8.056, 2.884, 12.709], [8.828, 3.955, 5.892], [6.67, 3.954, 9.242], [2.35, 8.626, 5.961], [1.227, 9.735, 6.297], [0.347, 7.25, 12.682], [8.781, 5.553, 12.699], [7.623, 1.512, 6.402], [4.557, 8.317, 10.294], [9.323, 7.994, 6.615], [3.264, 4.451, 9.431], [2.025, 3.406, 5.581], [4.542, 7.228, 9.126], [2.175, 1.933, 7.632], [2.489, 0.181, 11.596], [8.535, 1.181, 10.781], [0.604, 1.913, 9.604], [0.23, 1.896, 14.086], [5.944, 7.46, 8.308], [6.15, 8.318, 6.928], [3.922, 10.134, 12.067], [9.279, 7.015, 12.26], [10.2, 7.981, 9.694], [2.618, 0.417, 9.986], [8.635, 5.38, 8.043], [1.447, 2.0, 6.174], [7.32, 9.372, 10.702], [6.124, 2.085, 11.144], [7.158, 9.194, 12.324], [8.234, 4.288, 13.523], [0.414, 3.361, 10.34], [1.71, 0.561, 5.453], [4.201, 3.163, 9.767], [5.754, 8.435, 12.636], [3.375, 7.465, 6.412], [9.518, 6.581, 5.833], [7.464, 1.604, 11.94], [7.717, 8.217, 6.508], [4.158, 5.776, 9.793], [3.365, 7.484, 8.037], [2.111, 4.739, 6.557], [1.518, 7.979, 11.836], [8.258, 4.146, 9.019], [6.875, 0.624, 7.568], [3.033, 4.495, 7.852], [9.944, 7.774, 8.121], [7.209, 0.261, 12.854], [8.801, 1.701, 15.594], [5.924, 9.937, 7.02], [8.842, 2.826, 8.267], [9.882, 9.539, 10.039], [4.935, 7.755, 5.956], [0.576, 4.932, 7.055], [10.242, 9.147, 5.927], [1.212, 7.682, 10.24], [8.458, 10.278, 9.973], [5.733, 2.666, 9.688], [5.98, 1.523, 8.56], [9.218, 7.068, 10.621], [4.338, 8.574, 11.874], [9.47, 4.126, 10.166], [8.356, 8.228, 12.84], [1.67, 0.915, 8.784], [10.326, 1.927, 6.297], [8.086, 10.448, 8.413], [1.777, 4.262, 10.103], [3.05, 7.633, 12.27], [5.969, 6.407, 18.8], [9.211, 3.749, 18.773], [0.703, 4.47, 24.087], [3.144, 4.032, 15.762], [7.708, 5.915, 22.557], [0.398, 2.977, 16.406], [6.415, 9.355, 17.991], [9.489, 7.532, 19.979], [4.766, 1.625, 18.024], [0.761, 0.848, 20.369], [5.951, 2.079, 22.081], [7.804, 5.296, 18.572], [0.696, 2.026, 24.024], [9.528, 8.649, 18.012], [2.452, 3.322, 23.663], [0.749, 8.68, 19.947], [5.953, 3.329, 23.667], [0.747, 6.083, 20.471], [4.206, 9.72, 24.083], [0.671, 4.785, 18.935], [9.45, 7.322, 22.066], [2.525, 7.523, 20.011], [7.633, 1.341, 20.34], [2.505, 3.89, 18.51], [9.492, 2.102, 19.902], [2.54, 2.335, 20.022], [5.956, 10.049, 22.27], [7.709, 9.727, 24.081], [5.755, 2.037, 19.931], [2.456, 4.793, 22.271], [7.846, 8.593, 20.18], [0.605, 10.212, 18.639], [9.453, 10.048, 22.26], [9.658, 0.922, 18.329], [2.451, 2.072, 22.076], [1.995, 6.611, 18.228], [4.206, 0.664, 22.561], [9.456, 8.576, 23.649], [0.704, 0.66, 22.549], [9.445, 2.076, 22.07], [1.751, 5.459, 15.667], [4.264, 3.403, 20.286], [2.947, 8.182, 15.619], [7.704, 2.034, 24.033], [4.206, 5.911, 22.56], [3.866, 6.046, 20.383], [2.457, 8.574, 23.654], [5.966, 7.327, 22.075], [2.46, 7.32, 22.071], [2.458, 10.045, 22.263], [4.2, 4.472, 24.091], [2.366, 0.987, 18.322], [4.032, 8.692, 19.658], [0.706, 7.279, 24.019], [4.166, 0.92, 20.481], [4.533, 4.862, 18.874], [1.378, 7.151, 16.426], [7.716, 7.283, 24.032], [5.955, 4.8, 22.278], [3.789, 10.216, 16.637], [7.704, 0.668, 22.555], [0.705, 5.906, 22.553], [5.992, 8.204, 19.606], [4.199, 2.029, 24.037], [6.374, 3.801, 18.9], [4.211, 7.28, 24.03], [7.705, 4.477, 24.088], [9.455, 4.794, 22.267], [4.669, 3.789, 14.478], [5.961, 8.577, 23.659], [9.451, 3.323, 23.659], [0.707, 9.72, 24.074], [7.861, 6.862, 17.048], [8.072, 5.933, 20.372], [5.972, 3.72, 14.696], [6.601, 2.674, 15.374], [6.871, 0.685, 16.548], [3.553, 1.118, 17.296], [2.14, 1.511, 12.453], [1.268, 2.602, 13.112], [2.805, 9.262, 16.403], [7.993, 9.176, 16.148], [9.385, 3.961, 14.656], [2.079, 3.611, 13.792], [7.392, 1.69, 15.84], [7.074, 9.886, 16.966], [9.775, 6.162, 18.384], [8.83, 8.0, 16.772], [1.587, 9.334, 17.055], [4.413, 4.893, 16.898], [-0.555, 7.611, 15.786], [0.372, 3.145, 11.978], [3.104, 2.025, 16.172], [0.73, 3.317, 20.275], [6.824, 4.685, 14.158], [9.968, 2.672, 15.319]]}, "run_times": ["melt and quench of 2 cells with the learned potential PET-MAD, 64 runs (168 atoms): 2,124 to 6,098 s each on 4 vCPUs (AMD EPYC, Intel Xeon).", "r²SCAN relaxation, 128 runs (168 atoms): 118 to 1,279 s each on 16 vCPUs (AMD EPYC, Intel Xeon).", "HSE06 single point, 4 runs (168 atoms): 417 to 1,063 s each on 16 vCPUs (AMD EPYC, Intel Xeon)."]}